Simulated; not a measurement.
{"formula": "La6GaSn2", "space_group": "P-62m", "property": "relaxed structure and formation energy", "method": {"name": "r²SCAN", "program": "dft", "known_error": "On alloys and other crystals with few anions or none in our tests, it missed measured formation enthalpies by 0.05 eV per atom and volumes by 1.5% on average. Its competing phases and elements may have used one too. Put on one zero, their energies agreed within 0.13 meV per atom in nine of ten, but about one magnetic run in fifty ended in another state."}, "notes": ["The values with spin–orbit coupling rest on a further run, with no atom moved and the spins started along c. All the others leave it out.", "The hull is built from a list of measured and predicted phases of these elements, in the same method. Most of those were relaxed by a learned potential and then loosely by DFT, which in a few left the potential's cell as it was.", "The states at the Fermi level are averaged over about 0.1 eV.", "A label such as La1 counts that element's sites, in the structure's order.", "The formation energy is relative to double hcp La, α-Ga and grey Sn.", "r²SCAN puts grey tin, the reference for Sn, about 0.1 eV per atom too far below white tin, the metal (against the real difference in Mehl et al., arXiv:2010.07168). So a metal's formation energy can be about 0.1 eV too high for each Sn atom, as our fit to measured intermetallics also finds, with a wide scatter. That changes its energy above the hull only where elemental Sn is a competing phase.", "r²SCAN can give a metal moments that are too large, or that the real one lacks, and can choose the wrong order."], "structure": {"cell": {"a": 8.704, "c": 4.603}, "sites": [["La", "3f", 0.4133, 0, 0], ["La", "3g", 0.7538, 0, 0.5], ["Ga", "1a", 0, 0, 0], ["Sn", "2d", "1/3", "2/3", 0.5]], "relaxed_in": "r²SCAN", "before_relaxation": {"source": "a calculated one from the Alexandria database", "space_group": "Amm2", "cell": {"a": 4.612, "b": 14.654, "c": 8.642}, "sites": [["La", "2a", 0, 0, 0], ["La", "2b", 0.5, 0, 0.2907], ["La", "4d", 0, 0.2082, 0.3441], ["La", "4e", 0.5, 0.1119, 0.6843], ["Ga", "2a", 0, 0, 0.5313], ["Sn", "4e", 0.5, 0.176, 0.0553]]}}, "values": {"formation_energy_eV_per_atom": -0.684, "energy_above_hull_meV_per_atom": 0, "cohesive_energy_eV_per_atom": 4.34, "band_gap_eV": 0.0, "states_at_fermi_level_per_eV_per_atom": 0.69, "unenhanced_sommerfeld_coefficient_mJ_per_K2_per_mol_of_atoms": 1.63, "density_g_per_cm3": 6.27, "volume_Å3_per_atom": 33.56, "magnetic_order": "ferromagnetic", "kind_of_order_is_decided_in_this_method": true, "net_moment_μB_per_formula_unit": 5.0, "formation_energy_with_spin_orbit_eV_per_atom": -0.687, "band_gap_with_spin_orbit_eV": 0.0, "states_at_fermi_level_with_spin_orbit_per_eV_per_atom": 0.7, "dimensions_of_bonding": 3, "is_polar": false, "nearest_neighbours_Å": {"La–Ga": 3.14, "La–Sn": 3.35}, "neighbours": {"La1": "4 Sn at 3.49 Å, 1 Ga at 3.60 Å and 6 La (2 at 3.75 and 4 at 3.89 Å)", "La2": "2 Ga at 3.14 Å, 2 Sn at 3.35 Å and 8 La (2 at 3.71, 2 at 3.75 and 4 at 3.89 Å)", "Ga": "9 La (6 at 3.14 and 3 at 3.60 Å) [tricapped trigonal prism]", "Sn": "9 La (3 at 3.35 and 6 at 3.49 Å)"}, "lowest_mixture_of_other_formulas": [{"formula": "La5Ga2Sn", "space_group": "I4/mcm", "share_of_atoms": 0.444, "formation_energy_eV_per_atom": -0.658, "structure_is_from": "Alexandria"}, {"formula": "La3Sn", "space_group": "Pm-3m", "share_of_atoms": 0.333, "formation_energy_eV_per_atom": -0.556, "structure_is_from": "the Materials Project"}, {"formula": "La5Sn3", "space_group": "P6_3/mcm", "share_of_atoms": 0.222, "formation_energy_eV_per_atom": -0.832, "structure_is_from": "the Materials Project"}], "energy_above_that_mixture_meV_per_atom": -21}, "notes_on_the_results": {"notes": ["DFT reaches this structure both by itself and after a learned potential has taken the relaxation's first steps. No distortion of lower symmetry was looked for, except any that an order of spins or orbitals brings, so the crystal may be unstable against one.", "The crystal's relaxation began in space group Amm2 with 9 atoms in the primitive cell, and ended within 0.03 Å of the higher symmetry of space group P-62m.", "No other structure of this formula was found to lie lower."]}, "run_times": {"relaxation_and_ground_state": ["The learned potential PET-MAD, first guess at the structure, which DFT may not use (9 atoms): 10 s on 4 vCPUs (AMD EPYC).", "r²SCAN single point, 4 runs (9 atoms): from 28 s (144 k-points, light settings) to 69 s (144 k-points, spin-polarised, light settings) on 4 vCPUs (AMD EPYC), summing to 3.0 min.", "r²SCAN single point, 8 runs (spin-polarised, light settings): from 32 s (9 atoms, 144 k-points) to 7.2 min (18 atoms, 160 k-points) on 16 vCPUs (AMD EPYC), summing to 14 min.", "r²SCAN relaxation, 7 runs: from 28 s (9 atoms, 120 k-points, 8 steps) to 3.6 min (18 atoms, 72 k-points, spin-polarised, 6 steps) on 16 vCPUs (AMD EPYC), summing to 10 min.", "r²SCAN single point (9 atoms, 144 k-points, spin-polarised, light settings): 5.8 min on 4 vCPUs (AMD EPYC).", "r²SCAN single point (9 atoms, 144 k-points, spin-polarised, light settings): 3.0 min on 16 vCPUs (AMD EPYC).", "r²SCAN single point with band energies (9 atoms, 288 k-points, bands at 141 k-points, spin-polarised): 86 s on 16 vCPUs (AMD EPYC).", "r²SCAN single point with density of states (9 atoms, 64 k-points, 512-point k-mesh for the density of states, spin-polarised): 39 s on 16 vCPUs (AMD EPYC).", "r²SCAN+SOC single point with density of states (9 atoms, 64 k-points, 512-point k-mesh for the density of states): 3.7 min on 16 vCPUs (AMD EPYC).", "Together these used 9.4 vCPU-hours."]}}